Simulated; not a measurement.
{"formula": "Ca3Rh4Ge4", "space_group": "I-43m", "property": "Bader charges", "method": {"name": "r²SCAN, with Bader's analysis of the density", "program": "our DFT code", "known_error": "In our tests on over 100 crystals, our DFT code's and VASP's mean charges of an element differed by 0.01 e in the median, and by about 0.3 e at most, in perchlorates, where our DFT code's match a calculation with all the electrons."}, "notes": ["A Bader charge is not an oxidation state: in a salt it's usually smaller, and in an alloy it also counts how the atoms share the space.", "Our own script averages the atoms' charges, and gives any maximum of the density on a bond between two like atoms of a non-metal or metalloid to those atoms.", "Electrons between the atoms, as in an electride, count as an atom's unless the density has a maximum there."], "values": {"mean_charges_e": {"Ca": 1.42, "Rh": -0.87, "Ge": -0.19}, "mean_basin_volumes_Å3": {"Ca": 14.5, "Rh": 21.8, "Ge": 21.4}}, "structure": {"cell": {"a": 7.561}, "sites": [["Ca", "6b", 0, 0.5, 0.5], ["Rh", "8c", 0.1355, 0.1355, 0.1355], ["Ge", "8c", 0.3147, 0.3147, 0.3147]], "relaxed_in": "r²SCAN", "starting_structure": "a calculated one, made by putting other elements into a structure from the Materials Project or the Crystallography Open Database and relaxing it with the learned potential PET-OMat"}, "ground_state": {"method": "r²SCAN", "program": "our DFT code", "energy_above_hull_meV_per_atom": 19, "magnetic_order": "none"}, "run_times": {"this_property": ["Our DFT code, r²SCAN single point with Bader charges (11 atoms, 8×8×8 k-mesh): 32 s on 4 vCPUs (AMD EPYC)."]}}